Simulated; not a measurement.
{"formula": "La2Ni4CuSn3", "space_group": "P-4m2", "property": "orbital make-up of the electronic states", "method": {"name": "r²SCAN, with Löwdin's projections of the states", "program": "our DFT code", "known_error": "In our tests on 61 crystals, our DFT code and VASP agreed within 0.05 eV on a centre and 1 point on a share nine times in ten, but another choice of orbitals often changes a share by 10 to 60% of itself, and typically moves a centre by 0.1 eV, or by 0.3 for an early metal's d and 0.7 for a metal's p."}, "notes": ["Our DFT code projects the states on free atoms' orbitals, made orthogonal by Löwdin's method, and our own script averages over energy, so counts and shares are approximate.", "A shell's centre is the mean energy of the middle 80% of its filled states, over all its element's atoms, and its marks are the means around their 10% and 90% points. Its count includes its share of the bonds, so a formally empty shell has one too.", "Energies are from the Fermi level, and states are counted down to −12 eV, or −17 for La 5d, Sn 5s and Sn 5p. A shell may have gaps between its marks, so its centre is a mean and needn't be a level. Weight in a distant band can pull a mark far out, and the centre too.", "Densities of states are of both spins, and are converged to about 5%, except beside narrow peaks and in dips. Those at the Fermi level are averaged over about 0.1 eV, so beside a steep edge they take in its tail.", "The rest of the states lies in shells that aren't named, such as most elements' outer s, or in no orbital, as between the atoms. Most metals' empty p shells aren't projected on, so their neighbours' counts and shares take in part of that weight.", "The d shell of La is wide enough to take in part of the neighbours' states, so its weight in the filled states and at the Fermi level can be too high.", "The f shell of La is empty in the free atom, so its count is mixed in from other states, and its weight in the filled states and at the Fermi level depends much on the projection.", "These states are calculated without spin–orbit coupling, which would split Sn 5p."], "values": {"filled_shells": {"La 5d": {"electrons_per_atom": 2.2, "centre_eV": -2.36, "lower_mark_eV": -6.7, "upper_mark_eV": -0.3}, "La 4f": {"electrons_per_atom": 0.2, "centre_eV": -1.62, "lower_mark_eV": -4.1, "upper_mark_eV": -0.2}, "Ni 3d": {"electrons_per_atom": 8.9, "centre_eV": -1.61, "lower_mark_eV": -2.8, "upper_mark_eV": -0.7}, "Cu 3d": {"electrons_per_atom": 9.7, "centre_eV": -2.67, "lower_mark_eV": -3.3, "upper_mark_eV": -1.3}, "Sn 5s": {"electrons_per_atom": 1.4, "centre_eV": -7.75, "lower_mark_eV": -8.8, "upper_mark_eV": -4.1}, "Sn 5p": {"electrons_per_atom": 3.0, "centre_eV": -2.77, "lower_mark_eV": -4.8, "upper_mark_eV": -0.5}}, "states_at_the_fermi_level_per_eV_per_atom": 0.68, "mean_states_per_eV_per_atom_in_ranges_from_the_fermi_level": {"−1.5 to 0 eV": 1.57, "−0.3 to 0 eV": 0.79, "0 to 0.3 eV": 0.61, "0 to 1.5 eV": 0.48}, "shares_at_the_fermi_level_percent": {"Ni 3d": 40, "Sn 5p": 23, "La 5d": 22, "La 4f": 2, "Cu 3d": 2, "Sn 5s": 2, "the rest": 9}, "states_at_the_fermi_level_per_eV_per_atom_of_its_element": {"La 5d": 0.75, "La 4f": 0.084, "Ni 3d": 0.68, "Cu 3d": 0.16, "Sn 5s": 0.042, "Sn 5p": 0.51}}, "structure": {"cell": {"a": 4.409, "c": 9.988}, "sites": [["La", "2g", 0, 0.5, 0.2522], ["Ni", "1a", 0, 0, 0], ["Ni", "1b", 0.5, 0.5, 0], ["Ni", "2g", 0, 0.5, 0.6207], ["Cu", "1c", 0.5, 0.5, 0.5], ["Sn", "1d", 0, 0, 0.5], ["Sn", "2g", 0, 0.5, 0.8733]], "relaxed_in": "r²SCAN", "starting_structure": "a calculated one from the Alexandria database"}, "ground_state": {"method": "r²SCAN", "program": "our DFT code", "energy_above_hull_meV_per_atom": 48, "magnetic_order": "none"}, "notes_on_the_results": {"notes": ["Within 1.5 eV of the Fermi level the density of states, per eV and atom and averaged over about 0.1 eV, is highest (3.87) at −1.45 eV. It stays above half of that from −1.78 to −1.12 eV, which reaches beyond those 1.5 eV. Within 1.5 eV of the Fermi level it is lowest (0.35) at +1.45 eV."]}, "run_times": {"this_property": ["Our DFT code, r²SCAN single point with density of states (10 atoms, 256 k-points, 1,575-point k-mesh for the density of states): 56 s on 16 vCPUs (Intel Xeon)."]}}